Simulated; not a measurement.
{"formula": "KAcCu2H6", "space_group": "C2/c", "property": "relaxed structure and formation energy", "method": {"name": "r²SCAN", "program": "dft", "known_error": "On compounds other than oxides and halides in our tests, it missed measured formation enthalpies by 0.06 eV per atom and volumes by 1.6% on average."}, "notes": ["A learned potential took the relaxation's first steps, and DFT finished it. No distortion of lower symmetry was looked for, except any that an order of spins or orbitals brings, so the crystal may be unstable against one.", "The values with spin–orbit coupling rest on a further run, with no atom moved. All the others leave it out.", "The hull is built from a list of measured and predicted phases of these elements, in the same method. Most of those were relaxed by a learned potential and then loosely by DFT, which in a few left the potential's cell as it was.", "In our tests the cohesive energies of 22 transition metals missed by 0.4 eV per atom on average, and a compound carries its elements' errors in proportion.", "The formation energy leaves out zero-point energy, which matters with so much hydrogen.", "A label such as H1 counts that element's sites, in the structure's order.", "The formation energy is relative to bcc K, fcc Ac, fcc Cu and H₂ molecules.", "Our list of phases has no other structure of this formula, so none was compared.", "Actinium has no stable isotope, so this crystal is radioactive.", "The gap in r²SCAN is typically 20 to 30% too narrow, by our tests."], "values": {"formation_energy_eV_per_atom": -0.317, "energy_above_hull_meV_per_atom": 33, "cohesive_energy_eV_per_atom": 2.93, "band_gap_eV": 1.46, "gap_is_direct": true, "least_direct_gap_eV": 1.46, "density_g_per_cm3": 4.51, "volume_Å3_per_atom": 14.69, "magnetic_order": "none", "formation_energy_with_spin_orbit_eV_per_atom": -0.316, "band_gap_with_spin_orbit_eV": 1.46, "least_direct_gap_with_spin_orbit_eV": 1.46, "dimensions_of_bonding": 3, "is_polar": false, "nearest_neighbours_Å": {"Cu–H": 1.57, "Ac–H": 2.57, "K–H": 2.88}, "neighbours": {"K": "10 H at 2.88 to 3.16 Å and 2 Cu at 3.12 Å (Cu–K–Cu 98°)", "Ac": "10 H at 2.57 to 2.97 Å and 6 Cu (2 at 3.18, 2 at 3.25 and 2 at 3.27 Å)", "Cu": "4 H at 1.57 to 1.71 Å, 1 Cu at 2.37 Å, 1 K at 3.12 Å and 3 Ac (1 at 3.18, 1 at 3.25 and 1 at 3.27 Å) [CuH₄ tetrahedron, angles 92 to 121°]", "H1": "2 Cu at 1.70 and 1.71 Å (88° apart), 1 Ac at 2.63 Å and 2 K at 2.94 and 3.16 Å", "H2": "1 Cu at 1.60 Å, 2 Ac at 2.57 and 2.64 Å and 1 K at 3.05 Å", "H3": "1 Cu at 1.57 Å, 2 K at 2.88 and 3.03 Å and 2 Ac at 2.94 and 2.97 Å"}, "lowest_mixture_of_other_formulas": [{"formula": "AcH3", "space_group": "Fm-3m", "share_of_atoms": 0.4, "formation_energy_eV_per_atom": -0.675, "structure_is_from": "the Materials Project"}, {"formula": "KCuH2", "space_group": "C2/m", "share_of_atoms": 0.4, "formation_energy_eV_per_atom": -0.199, "structure_is_by_analogy": true}, {"formula": "Cu", "share_of_atoms": 0.1}, {"formula": "H2", "share_of_atoms": 0.1}], "energy_above_that_mixture_meV_per_atom": 33}, "structure": {"cell": {"a": 8.189, "b": 8.476, "c": 8.666, "beta": 102.3}, "sites": [["K", "4e", 0, 0.0818, 0.25], ["Ac", "4e", 0, 0.5741, 0.25], ["Cu", "8f", 0.2252, 0.3417, 0.0958], ["H", "8f", 0.102, 0.2134, 0.9713], ["H", "8f", 0.1622, 0.4862, 0.5341], ["H", "8f", 0.2531, 0.3227, 0.2793]], "relaxed_in": "r²SCAN", "before_relaxation": {"source": "a calculated one from the Alexandria database", "space_group": "C2/c", "cell": {"a": 8.248, "b": 8.521, "c": 8.68, "beta": 102.71}, "sites": [["K", "4e", 0, 0.0822, 0.25], ["Ac", "4e", 0, 0.5728, 0.25], ["Cu", "8f", 0.2233, 0.3414, 0.0969], ["H", "8f", 0.1016, 0.2137, 0.9675], ["H", "8f", 0.1597, 0.4853, 0.5337], ["H", "8f", 0.2487, 0.3248, 0.2824]]}}, "notes_on_the_results": {"notes": ["Through its 10 H, Ac shares edges with 2 Ac and 6 Cu, and corners with 4 Ac. Through its 4 H, Cu shares edges with 3 Ac and 1 Cu. That count leaves out K.", "No moments survive from a start with parallel spins.", "The band gap is direct, at the zone-boundary point k = (0, 1, 0). Here k is in the reciprocal axes of the conventional cell."]}, "run_times": {"relaxation_and_ground_state": ["The learned potential PET-MAD, first guess at the structure, which DFT may not use (20 atoms): 9 s on 4 vCPUs (AMD EPYC).", "r²SCAN single point, 2 runs (20 atoms): 16 s (24 k-points) and 66 s (36 k-points, spin-polarised) on 4 vCPUs (Intel Xeon).", "r²SCAN single point (20 atoms, 147 k-points): 12 s on 16 vCPUs (Intel Xeon).", "r²SCAN relaxation (20 atoms, 36 k-points, 10 steps): 76 s on 16 vCPUs (Intel Xeon).", "r²SCAN single point with band energies (20 atoms, 36 k-points, bands at 78 k-points): 11 s on 16 vCPUs (Intel Xeon).", "r²SCAN single point with band energies (20 atoms, 36 k-points, bands at 5 k-points): 27 s on 4 vCPUs (Intel Xeon).", "r²SCAN+SOC single point with band energies (20 atoms, 24 k-points, bands at 11 k-points): 69 s on 16 vCPUs (Intel Xeon).", "Together these used 53 vCPU-minutes."]}}